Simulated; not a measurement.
{"material": "amorphous SiO₂/largely crystalline HfO₂ with an oxide layer of 75% La and 25% Sm", "family": "dipole layers between amorphous silica and largely crystalline hafnia", "design": {"dopant": "La", "codopant": "Sm", "share": 25}, "added_cations_1e14_per_cm2": {"La": 5.44, "Sm": 1.81}, "method": "Learned potentials made this structure. NEP89 quenched the two films, and PET-MAD relaxed them, and then, with every mass set to 25 u, melted the middle of the stack at 5000 K, held it at 3200 K for 4.5 ps, cooled it to 1400 K in 9 ps and then to 100 K, and relaxed it. r²SCAN in our DFT code at 500 eV (PAW, Γ point, dipole correction) then relaxed it for up to 12 steps, towards 0.12 eV/Å. Atoms tagged 0 stayed where the potentials put them, and those tagged 2 moved as one body. The undoped stacks' and crystalline oxides' values were calculated beforehand in our DFT code, with the same PAW files. A threshold shift is the vacuum step of a blank, which is the same stack with a layer of HfO₂, less this stack's. The learned potential is poor for open 4f shells, so it melted Y in place of Sm, and only the DFT relaxation tells the two apart. There Sm is trivalent, with its 4f electrons held in the core, so their levels are left out of the gap.", "check_against_measurements": "This method missed its check: for six elements, differences between mean shifts were 0.32 V off, where 0.25 was allowed and predicting no change gives 0.44. That supports a large change's direction, and not its size. The other quantities are unchecked. No measured shift was compared for Sm.", "limits": "There is no silicon channel, gate metal or fixed charge, and the layer was put at the interface by hand. The potentials have no explicit long-range electrostatics. PET-MAD's energies favour large dipoles more than r²SCAN's do, so it probably exaggerates differences between layers. The slab's free faces can set its gap. The melt's height is fixed by an assumed volume for each oxide, which the added thickness mostly repeats.", "note": "This is one small glass. Its step scatters from glass to glass by 0.6 to 1.2 V, depending on the layer, so only the mean of many is a prediction. A state's shares are as our DFT code divides it among the atoms, and another division would give other shares.", "caution": "Some of these results are doubtful; see the notes after them.", "zero_of_the_shifts": "The blank only adds HfO₂ to HfO₂, which should shift nothing, yet its vacuum step lies 0.26 ± 0.05 V from that of the stack with no layer, for an unknown cause. So the zero of these shifts is unsure by about that much, and those from the blank were mostly more negative than the measured ones.", "threshold_shift_of_all_cells_V": {"mean": -0.629, "standard_error": 0.072, "cells": 127, "mean_from_the_stack_with_no_layer": -0.373}, "r2SCAN": {"vacuum_step_hafnia_less_silica_eV": -1.625, "slab_gap_eV": 3.496, "highest_filled_state_shares": {"O": 0.89, "Si": 0.0, "Hf": 0.01, "La": 0.08, "Sm": 0.01}, "lowest_empty_state_shares": {"O": 0.44, "Si": 0.0, "Hf": 0.54, "La": 0.02, "Sm": 0.0}, "threshold_shift_V": -0.237, "largest_force_left_eV_per_angstrom": 0.122, "dopants": {"La": {"effective_coordination_number": 5.12, "oxygen_bond_angstrom": 2.421, "share_of_its_oxygens_on_Si": 0.43, "share_of_its_oxygens_on_Hf": 0.52}, "Sm": {"effective_coordination_number": 5.64, "oxygen_bond_angstrom": 2.354, "share_of_its_oxygens_on_Si": 0.58, "share_of_its_oxygens_on_Hf": 0.33}}, "Si_O_Si_bridges": 41, "oxygens_on_one_Si": 14, "O_O_bonds": 0}, "structure_from_the_learned_potentials": {"cell_angstrom": [10.5, 10.5, 29.0], "elements": "O O O O Si O Si O O O O O Si O O Si Si Si O Si Si O O O Si O Si O O Si O O O Si O O O O O Si Si O O Si O O O O O Si Si O O O O O O Si Si O Si O O O Si Si O O Si O O Si O Hf Hf O O O O O O O O O O O O Hf O O Hf Hf O O O Hf Hf O O Hf O Hf Hf O Hf Hf Hf Hf O O Hf O Hf O O O O O O O O O O Hf O O O O Hf Hf Hf Hf O O O O Hf O Hf O O Hf O O O La O La La O Sm La O O O O O O La La O O O Sm", "tags": "01001111001000010100011011110001001000001110110010001011111100011010110121211222221112211222122211121112112111222212111121112122211212222221211111111111111111111111", "positions_angstrom": [[7.958, 3.794, 7.432], [6.181, 8.346, 9.729], [5.118, 6.359, 5.132], [9.864, 5.05, 5.881], [2.946, 9.565, 9.411], [0.734, 3.292, 9.65], [3.204, 4.534, 10.536], [5.931, 0.459, 11.957], [9.252, 0.925, 7.583], [0.346, 1.408, 5.45], [4.628, 4.53, 11.32], [6.62, 9.999, 7.446], [1.799, 3.466, 8.394], [5.679, 4.941, 7.221], [5.818, 0.955, 5.273], [0.196, 2.449, 16.461], [1.825, 1.175, 6.128], [4.652, 9.113, 14.903], [1.164, 7.209, 6.339], [4.845, 2.131, 5.824], [5.746, 4.946, 5.588], [6.429, 3.922, 9.526], [6.95, 3.586, 12.174], [1.703, 10.051, 6.133], [0.772, 3.292, 11.287], [3.844, 3.671, 14.545], [7.133, 7.534, 10.736], [6.472, 6.16, 11.363], [5.318, 7.782, 7.461], [0.31, 5.913, 6.913], [3.46, 8.271, 5.787], [2.266, 3.849, 11.677], [8.858, 8.914, 8.612], [5.643, 9.071, 8.395], [2.997, 8.444, 10.584], [2.117, 8.838, 8.212], [7.311, 4.863, 5.123], [4.976, 3.59, 5.072], [1.847, 2.175, 7.416], [2.095, 8.552, 6.614], [9.608, 7.561, 9.181], [0.847, 9.687, 12.05], [7.674, 0.28, 9.918], [9.296, 1.217, 5.954], [8.534, 0.622, 12.425], [3.236, 3.719, 9.128], [4.357, 10.012, 8.713], [9.771, 6.56, 7.938], [8.475, 6.904, 10.127], [6.4, 3.652, 7.905], [5.002, 7.804, 5.861], [8.697, 2.614, 5.378], [0.476, 7.612, 10.056], [8.28, 0.032, 5.404], [10.24, 0.255, 9.838], [7.527, 8.712, 11.834], [2.602, 5.982, 10.208], [8.954, 0.018, 8.924], [7.386, 10.456, 11.528], [1.722, 6.975, 12.452], [6.719, 10.214, 5.808], [3.318, 1.574, 5.55], [5.481, 2.404, 7.334], [0.677, 1.749, 11.786], [0.864, 0.34, 10.974], [8.514, 4.124, 5.935], [2.251, 0.369, 10.071], [6.064, 8.851, 5.184], [6.272, 4.495, 11.046], [5.669, 10.342, 15.252], [1.253, 4.799, 7.645], [1.862, 7.294, 10.882], [6.192, 2.47, 22.105], [3.596, 5.913, 19.784], [7.657, 2.468, 23.497], [4.409, 6.391, 18.033], [2.404, 5.059, 16.965], [0.939, 5.97, 22.108], [0.939, 9.475, 22.104], [0.942, 2.473, 22.114], [8.915, 9.483, 21.907], [3.703, 7.724, 23.864], [10.082, 4.363, 20.196], [2.516, 6.782, 14.979], [1.882, 1.161, 19.661], [6.509, 4.216, 23.927], [3.666, 9.484, 21.908], [5.992, 6.26, 16.699], [6.234, 5.988, 14.707], [3.701, 4.222, 23.874], [5.079, 7.718, 22.398], [7.661, 5.967, 23.496], [9.526, 0.689, 20.089], [1.264, 7.723, 23.917], [8.917, 2.471, 21.915], [5.073, 0.72, 22.397], [4.602, 9.49, 19.526], [9.28, 9.139, 18.205], [7.581, 7.43, 16.499], [10.323, 0.723, 22.399], [7.556, 3.877, 20.139], [0.715, 5.112, 18.421], [8.169, 9.494, 19.775], [6.514, 7.718, 23.923], [8.289, 5.824, 19.879], [2.791, 7.313, 16.965], [7.662, 9.472, 23.493], [6.14, 3.58, 18.593], [7.007, 5.469, 18.325], [4.72, 0.835, 20.317], [2.411, 5.97, 23.493], [6.188, 9.47, 22.108], [2.41, 2.472, 23.502], [8.949, 4.222, 23.871], [4.331, 2.485, 18.131], [1.257, 0.72, 23.926], [1.02, 8.391, 16.639], [5.471, 4.234, 16.757], [3.218, 9.169, 18.187], [10.209, 3.124, 15.062], [8.948, 0.72, 23.872], [7.772, 7.679, 20.3], [7.558, 2.145, 18.289], [3.287, 2.415, 19.865], [6.506, 0.72, 23.923], [1.954, 6.75, 18.917], [3.699, 0.723, 23.87], [1.261, 4.224, 23.928], [10.326, 7.723, 22.395], [9.051, 2.614, 19.617], [9.594, 7.564, 16.714], [10.325, 4.22, 22.403], [4.722, 7.657, 20.339], [8.916, 5.973, 21.911], [8.953, 7.724, 23.864], [3.669, 5.968, 21.911], [2.41, 9.475, 23.492], [3.666, 2.475, 21.916], [5.073, 4.217, 22.402], [9.699, 6.978, 14.453], [6.19, 5.966, 22.112], [3.496, 3.518, 16.472], [4.868, 4.224, 20.178], [2.314, 4.227, 19.599], [8.945, 9.235, 15.322], [1.066, 8.816, 14.071], [1.826, 2.306, 16.549], [0.978, 10.28, 18.178], [4.306, 6.115, 13.551], [9.72, 6.521, 18.719], [8.783, 2.569, 13.234], [0.681, 5.267, 14.352], [0.012, 5.732, 16.572], [7.306, 2.021, 14.743], [3.165, 9.666, 14.653], [10.067, 0.981, 16.673], [10.259, 3.236, 17.894], [5.308, 8.262, 13.669], [5.387, 1.808, 13.691], [7.715, 0.364, 16.419], [10.202, 4.068, 12.198], [4.652, 7.939, 16.12], [6.456, 9.785, 18.814], [7.622, 7.829, 14.21]]}, "structure_after_r2SCAN": {"cell_angstrom": [10.5, 10.5, 29.0], "elements": "O O O O Si O Si O O O O O Si O O Si Si Si O Si Si O O O Si O Si O O Si O O O Si O O O O O Si Si O O Si O O O O O Si Si O O O O O O Si Si O Si O O O Si Si O O Si O O Si O Hf Hf O O O O O O O O O O O O Hf O O Hf Hf O O O Hf Hf O O Hf O Hf Hf O Hf Hf Hf Hf O O Hf O Hf O O O O O O O O O O Hf O O O O Hf Hf Hf Hf O O O O Hf O Hf O O Hf O O O La O La La O Sm La O O O O O O La La O O O Sm", "tags": "01001111001000010100011011110001001000001110110010001011111100011010110121211222221112211222122211121112112111222212111121112122211212222221211111111111111111111111", "positions_angstrom": [[7.958, 3.794, 7.432], [6.162, 8.34, 9.716], [5.118, 6.359, 5.132], [9.864, 5.05, 5.881], [2.944, 9.589, 9.401], [0.717, 3.296, 9.621], [3.182, 4.581, 10.482], [5.887, 0.441, 11.809], [9.252, 0.925, 7.583], [0.346, 1.408, 5.45], [4.609, 4.578, 11.237], [6.62, 9.999, 7.446], [1.799, 3.466, 8.394], [5.679, 4.941, 7.221], [5.818, 0.955, 5.273], [0.305, 2.568, 16.355], [1.825, 1.175, 6.128], [4.864, 9.013, 14.56], [1.164, 7.209, 6.339], [4.845, 2.131, 5.824], [5.746, 4.946, 5.588], [6.442, 3.906, 9.515], [6.869, 3.635, 12.174], [1.703, 10.051, 6.133], [0.751, 3.339, 11.251], [3.941, 3.618, 14.421], [7.129, 7.54, 10.7], [6.468, 6.165, 11.316], [5.318, 7.782, 7.461], [0.31, 5.913, 6.913], [3.46, 8.271, 5.787], [2.241, 3.923, 11.636], [8.858, 8.914, 8.612], [5.643, 9.071, 8.395], [2.989, 8.475, 10.572], [2.117, 8.838, 8.212], [7.311, 4.863, 5.123], [4.976, 3.59, 5.072], [1.847, 2.175, 7.416], [2.095, 8.552, 6.614], [9.604, 7.562, 9.174], [0.851, 9.734, 12.007], [7.671, 0.331, 9.85], [9.296, 1.217, 5.954], [8.477, 0.648, 12.384], [3.236, 3.713, 9.113], [4.357, 10.012, 8.713], [9.771, 6.56, 7.938], [8.474, 6.895, 10.114], [6.4, 3.652, 7.905], [5.002, 7.804, 5.861], [8.697, 2.614, 5.378], [0.47, 7.641, 10.031], [8.28, 0.032, 5.404], [10.246, 0.28, 9.815], [7.57, 8.767, 11.72], [2.597, 6.02, 10.102], [8.964, 0.021, 8.909], [7.37, 10.49, 11.44], [1.704, 6.966, 12.375], [6.719, 10.214, 5.808], [3.318, 1.574, 5.55], [5.481, 2.404, 7.334], [0.694, 1.798, 11.759], [0.873, 0.391, 10.939], [8.514, 4.124, 5.935], [2.261, 0.409, 10.043], [6.064, 8.851, 5.184], [6.251, 4.515, 11.004], [6.232, 9.88, 14.804], [1.253, 4.799, 7.645], [1.866, 7.309, 10.822], [6.282, 2.606, 21.919], [3.764, 6.037, 19.595], [7.746, 2.604, 23.311], [4.609, 6.575, 17.889], [2.602, 5.18, 16.797], [1.028, 6.106, 21.922], [1.029, 9.611, 21.918], [1.031, 2.61, 21.928], [9.004, 9.62, 21.721], [3.792, 7.86, 23.678], [10.204, 4.498, 20.034], [2.643, 6.909, 14.811], [2.052, 1.255, 19.526], [6.599, 4.352, 23.741], [3.756, 9.621, 21.722], [6.197, 6.406, 16.549], [6.505, 6.107, 14.59], [3.791, 4.358, 23.688], [5.168, 7.855, 22.212], [7.751, 6.103, 23.31], [9.666, 0.821, 19.939], [1.354, 7.859, 23.73], [9.007, 2.607, 21.729], [5.162, 0.857, 22.211], [4.759, 9.622, 19.328], [9.461, 9.264, 18.078], [7.758, 7.63, 16.414], [10.413, 0.859, 22.213], [7.68, 4.007, 19.964], [0.863, 5.238, 18.288], [8.311, 9.614, 19.607], [6.604, 7.854, 23.737], [8.429, 5.954, 19.687], [2.954, 7.39, 16.795], [7.751, 9.608, 23.307], [6.3, 3.69, 18.403], [7.227, 5.539, 18.097], [4.875, 0.963, 20.136], [2.501, 6.106, 23.307], [6.278, 9.606, 21.922], [2.499, 2.608, 23.316], [9.038, 4.358, 23.685], [4.502, 2.549, 17.949], [1.347, 0.856, 23.74], [1.226, 8.517, 16.496], [5.535, 4.412, 16.617], [3.416, 9.312, 17.967], [10.291, 3.246, 14.979], [9.038, 0.856, 23.686], [7.875, 7.804, 20.097], [7.704, 2.248, 18.122], [3.44, 2.526, 19.684], [6.596, 0.857, 23.736], [2.125, 6.861, 18.749], [3.789, 0.859, 23.684], [1.35, 4.36, 23.742], [10.416, 7.859, 22.209], [9.173, 2.736, 19.446], [9.782, 7.688, 16.56], [10.415, 4.356, 22.216], [4.838, 7.806, 20.162], [9.006, 6.109, 21.725], [9.043, 7.86, 23.678], [3.758, 6.104, 21.725], [2.5, 9.611, 23.306], [3.756, 2.611, 21.73], [5.163, 4.353, 22.216], [9.885, 7.104, 14.366], [6.28, 6.102, 21.926], [3.626, 3.591, 16.351], [5.014, 4.346, 19.981], [2.473, 4.329, 19.4], [9.288, 9.358, 15.224], [1.295, 8.882, 13.982], [1.934, 2.388, 16.447], [1.147, 10.416, 18.003], [4.508, 5.956, 13.482], [9.901, 6.67, 18.604], [8.707, 2.65, 13.248], [0.786, 5.362, 14.184], [0.195, 5.847, 16.452], [7.18, 1.982, 14.761], [3.595, 9.996, 14.421], [10.167, 1.107, 16.568], [10.396, 3.369, 17.77], [5.192, 8.099, 13.266], [5.278, 1.565, 13.646], [7.875, 0.34, 16.331], [10.177, 4.146, 12.112], [4.788, 7.951, 15.85], [6.617, 9.903, 18.598], [7.786, 8.036, 14.041]]}, "notes_on_the_results": {"known_limit": "Where our DFT code holds a lanthanide's 4f shell in the core, it uses pslibrary's PAW files with an added f projector. That projector was set by agreement with VASP, so a repeat in VASP isn't wholly independent. "}, "run_times": ["melt and quench of 2 cells with the learned potential PET-MAD, 64 runs (164 atoms): 2,258 to 6,462 s each on 4 vCPUs (AMD EPYC, Intel Xeon).", "r²SCAN relaxation in our DFT code, 128 runs (164 atoms): 135 to 974 s each on 16 vCPUs (AMD EPYC, Intel Xeon).", "HSE06 single point in our DFT code, 4 runs (164 atoms): 419 to 680 s each on 16 vCPUs (AMD EPYC, Intel Xeon)."]}